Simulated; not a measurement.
{"formula": "RbAgAuBr6", "space_group": "P1", "property": "band gap", "method": {"name": "HSE06, without phonons or spin–orbit coupling, but for the values that name the coupling", "program": "dft", "known_error": "We have no test on such magnets, and in our tests on 44 magnetic insulators of 3d metals HSE06 missed the measured gap by 0.7 eV on average."}, "notes": ["The least direct gap is taken within one spin.", "HSE06's band edges were sought on its k-mesh, at points where the ground state's bands lie at or near their edges, and where its own levels pointed to a narrower gap. So a place that symmetry doesn't fix is usually taken from those bands, and is only rough.", "That is with the moments along c, and is only an estimate, since a magnet's band edges may be other states in the two methods.", "Coordinates of k are in the reciprocal axes of the conventional cell.", "The remaining notes are on the crystal's structure and ground state.", "r²SCAN+rVV10 can choose the wrong magnetic order, or give one to a crystal that really has none."], "caution": "The crystal's structure or ground state is in some doubt; see the notes after the results.", "values": {"band_gap_eV": 1.03, "gap_type": "between opposite spins", "valence_top_at": "near k = (0.25, −0.29, 0.24)", "conduction_bottom_at": "zone-boundary point k = (0.5, 0, −0.5)", "least_direct_gap_eV": 1.37, "least_direct_gap_at": "zone-boundary point k = (0.5, 0, −0.5)", "band_gap_with_spin_orbit_eV": 1.03, "sizes_of_the_largest_moments_within_atomic_spheres_μB": {"Ag": 0.3, "Br": 0.18}}, "structure": {"cell": {"a": 6.516, "b": 7.033, "c": 7.461, "alpha": 85.12, "beta": 102.17, "gamma": 116.44}, "sites": [["Rb", "1a", 0, 0, 0], ["Ag", "1a", 0.7783, 0.3787, 0.2506], ["Au", "1a", 0.4267, 0.4544, 0.5515], ["Br", "1a", 0.1573, 0.5938, 0.1414], ["Br", "1a", 0.408, 0.1488, 0.393], ["Br", "1a", 0.4561, 0.7416, 0.7303], ["Br", "1a", 0.5789, 0.1836, -0.058], ["Br", "1a", 0.821, 0.6751, 0.4878], ["Br", "1a", 1.0227, 0.2402, 0.5873]], "relaxed_in": "r²SCAN+rVV10", "starting_structure": "a calculated one from the Alexandria database"}, "ground_state": {"method": "r²SCAN+rVV10", "program": "dft", "energy_above_hull_meV_per_atom": 82, "band_gap_eV": 0.32, "band_gap_with_spin_orbit_eV": 0.32, "magnetic_order": "ferromagnetic", "kind_of_order_is_decided_in_this_method": false}, "notes_on_the_results": {"notes": ["The valence top is in the majority spin, and the conduction bottom in the other.", "Spin–orbit coupling doesn't change the gap in r²SCAN+rVV10 on this structure, and so is taken not to change HSE06's.", "The remaining notes are on the crystal's structure and ground state.", "The crystal's relaxation moved far from the starting structure.", "The magnetic order is undecided, since the lowest states are too close to rank with confidence.", "The gap depends on the order: in r²SCAN+rVV10 and on the same k-points, another state, with opposed spins and no net moment, has a gap that is 0.09 eV wider."]}, "run_times": {"this_property": ["HSE06 single point with band energies (9 atoms, 36 k-points, bands at 9 k-points, spin-polarised): 73 s on 16 vCPUs (Intel Xeon)."]}}